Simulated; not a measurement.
{"step": "MoO2F2* → MoO2F* + F*", "covered_by": "Si*, 12 in the cell, or 10.7 a nm²", "face": "Mo(110)", "about": "Part of a network of reactions for the thermal atomic layer deposition of Mo on itself. The slab was cut from the crystal at rev-vdW-DF2's lattice (a = 3.149 Å), and is 6.7 Å thick, with its lowest 50% of atoms held. In rev-vdW-DF2's tests of this slab with Cl, CO and an adatom, a finer k-mesh than the energies' moved an energy of adsorption by up to 0.03 eV (1.5%), a wider cell (where the site was the same) by 0.02 eV (0.8%), and more held layers by 0.02 eV (0.9%), where the percentages are of those energies' mean size. ", "method": "Plane-wave PAW DFT in our DFT code. rev-vdW-DF2 made the structures and vibrations, from starts that learned potentials proposed, and r²SCAN+rVV10, optB88-vdW and RPBE are single points on those structures. optB88-vdW is close kin to rev-vdW-DF2, so their agreement shows little. RPBE has no dispersion, so it binds large fragments too weakly, to the slab and to each other. A star marks what is adsorbed. Energies are electronic, with no zero-point energy unless they say so. PET-MAD ran with D3 dispersion. The slab is Mo64, with its lowest 32 atoms held, in a cell of 1.12 nm² by 25 Å, with a dipole correction. Its k-mesh is 2×2 shifted for structures and 3×3 for energies, which are extrapolated from a Gaussian smearing of 0.2 eV. Each energy had a search for lower electronic states. rev-vdW-DF2's also tested for a magnet, and the other methods have spin only where it found one. In a bond or a structure the slab's atoms are marked (s) and the layer's (l), and z is from the slab's highest atom under the layer alone. Atoms count as bonded within 1.22 times the sum of their covalent radii plus 0.1 Å, and hollows of different stacking aren't told apart. Wavenumbers are with the slab held still, so by the reduced mass the stretch of a bond to one of its atoms is too low, by up to about half where that atom is much the lighter. The layer is held still too, so the stretch of a heavy atom's bond to one of its light atoms can be several times too low. The layer serves as the surface. Its atoms stay near their places in the lowest arrangement found in which all touch the slab, and none of the slab's moves by over about 1.8 Å. Each energy is taken against that layer alone. Whatever the equation names is added to the whole layer. Whether such a layer would form, or last at a process's temperature, isn't tested here. Each reactant and product is at its lowest found, in a cell of its own with the whole layer.", "the_layer_alone_in_rev-vdW-DF2": {"copies_by_their_bonds": {"Si to 4 Mo": 8, "Si to 3 Mo": 4}, "contacts_of_bonding_length_between_copies": {"Si–Si": 12}}, "search": "The learned potential PET-MAD began 18 scans and 40 guesses with the bonds half made, and refined the lowest. DFT tried 4 of its lowest paths, and a lower one may exist. Moves between sites are taken to be faster than the step.", "known_errors": ["Against 15 barriers of small molecules on Ru, Rh, Ir and NiAl, derived from measurements (three are those of functionals that match molecular beams, one of them RPBE), the mean absolute error was 0.41 eV (46% of the mean size) in rev-vdW-DF2, 0.50 (55%) in r²SCAN+rVV10, 0.35 (39%) in optB88-vdW and 0.16 (18%) in RPBE. On average rev-vdW-DF2 put the 7 from the gas 0.56 eV (77%) too low, the 5 splittings on the surface 0.29 eV (31%) too low and the 3 recombinations 0.28 eV (22%) too high. In rev-vdW-DF2, 29 differences between them of over 0.2 eV (0.87 on average) were 58% off, and 86% had the right sign. So rev-vdW-DF2 missed our pass mark (0.2 eV and 25%, with differences under 50% off and 85% right in sign). RPBE met it. Trends between faces are barely tested. No measured case had a halogen, a precursor or a large ligand, or was on Mo or a silicide.", "In all 26 whole reactions that were checked against tabulated enthalpies (of metal halides, carbonyls and RuO₄), all four methods put the way from the gaseous precursor to the film too far uphill, by a mean 1.6 to 1.9 eV a molecule (47% to 57% of the mean size). Their spread doesn't show this error, and how it's shared among the steps is unknown.", "That check is of clean faces. Among spectators only two values were checked, water's binding among O on Ru and CO's barrier to burning among O on Rh (with 0.44 of a layer, against the measured 0.5), and the mean absolute error was 0.18 eV (20% of the mean size) in rev-vdW-DF2, 0.33 (37%) in r²SCAN+rVV10, 0.18 (21%) in optB88-vdW and 0.27 (30%) in RPBE. These are too few for a pass.", "A lower arrangement may exist. A fragment that is no step's reactant has seldom had such a start.", "Of 161 random states and tops on covered faces, a search twice as long from another seed found one lower by over 0.1 eV for 29 (18%), by 1.12 eV at most, and only a higher one for 25. It found one for 1 of the 2 that had none.", "In 14 random cases with no spin in the narrower cells, VASP's r²SCAN+rVV10 gave the saddles' heights over their two ends within 0.008 eV of this program's on average (1.0% of their mean size), and 0.04 eV at worst."], "outcome": "On the lowest proposed path DFT found no saddle, and its start relaxed straight to the products. The top is no stationary point: DFT relaxed it with its reacting coordinates held where PET-MAD's path was highest, and with springs on any other bond within the adsorbate that was about to part.", "top_above_the_reactants_eV": {"covered": {"r²SCAN+rVV10": 0.26, "optB88-vdW": 0.09, "RPBE": -0.05}, "clean": {"rev-vdW-DF2": 0.45, "r²SCAN+rVV10": 0.43, "optB88-vdW": 0.42, "RPBE": 0.48}}, "top_above_the_free_molecule_eV": {"covered": {"r²SCAN+rVV10": -2.68, "optB88-vdW": -2.18, "RPBE": -1.17, "signs": "agree"}, "clean": {"rev-vdW-DF2": -3.6, "r²SCAN+rVV10": -4.11, "optB88-vdW": -3.66, "RPBE": -2.03}}, "rates": {"about": "By transition-state theory, at kT/h over the highest in free energy of the top and the two sides, with no tunnelling, diffusion or count of equivalent paths. Where two fragments meet, a constant is per site, and is to be multiplied by both coverages. The adsorbate's atoms vibrate harmonically on a rigid slab, with imaginary modes and those under 50 cm⁻¹ raised to that, which understates the entropy of what is loosely bound. They leave out the layer's own vibrations and the entropy of its arrangements. The products apart have no energy here, so no rise to them is counted.", "°C": [200, 300, 400], "forward": {"rev-vdW-DF2_zero_point_change_to_the_top_eV": -0.01, "rev-vdW-DF2_prefactor_over_the_top_at_300_°C_per_s": "5.1e+12", "log10_rate_constant_per_s": {"rev-vdW-DF2": [12.1, 12.2, 12.3], "r²SCAN+rVV10": [10.1, 10.5, 10.9], "optB88-vdW": [11.8, 12.0, 12.1], "RPBE": [13.0, 13.1, 13.1], "range": [2.9, 2.6, 2.2], "range_without_RPBE": [2.0, 1.7, 1.4]}}, "from_the_gas": {"about": "Of an ideal gas that is trapped at every collision, and then either leaves or takes this step, on 15 sites a nm².", "collisions_per_site_and_s_at_10_Pa": [6300.0, 5700.0, 5300.0], "log10_chance_per_collision": {"rev-vdW-DF2": [0.0, 0.0, 0.0], "r²SCAN+rVV10": [0.0, 0.0, 0.0], "optB88-vdW": [0.0, 0.0, 0.0], "RPBE": [0.0, 0.0, 0.0], "range": [0.0, 0.0, 0.0], "range_without_RPBE": [0.0, 0.0, 0.0]}}}, "in_rev-vdW-DF2": {"apart": {"MoO2F2*": "Mo to 3 Si; O to 1 Si (×2)"}, "along_the_path": {"top": {"eV_against_the_top_on_the_structures_mesh": 0.0, "parting_Mo1–F2_Å": 2.92, "bonded": "Mo to 2 Si; F to 1 Si; O to 1 Si"}, "after": {"eV_against_the_top_on_the_structures_mesh": -1.07, "parting_Mo1–F2_Å": 4.07, "bonded": "Mo to 3 Si; F to 1 Si; O to 1 Si (×2)"}}, "at_the_top": {"bonds_to_the_slab_Å": {"Mo1–Si(l)": [2.45, 2.94], "F2–Si(l)": [1.64], "O5–Si(l)": [1.67]}, "own_bonds_Å": {"Mo1–F3": 1.87, "Mo1–O4": 1.68, "Mo1–O5": 1.91}, "bader_charge_e": -1.67, "bader_charges_e": {"Mo1": 1.89, "F2": -0.87, "F3": -0.59, "O4": -0.77, "O5": -1.33}, "work_function_eV": {"the_layer_alone": 5.19, "with_it": 5.37}, "wavenumbers_cm-1": "11 74 94 105 140 146 152 199 223 264 561 593 629 653 959", "structure_Å": "Mo1 0.00 0.00 3.88; F2 2.66 1.08 3.38; F3 0.48 1.09 5.32; O4 -1.51 -0.74 4.00; O5 1.27 -1.35 3.42; Si(l) -0.18 1.61 2.05; Si(l) 1.39 -1.49 1.77; Si(l) 2.86 1.15 1.76"}}, "notes": ["Where a top lies below the reactants or the products, the barrier is only the rise to the higher of those."], "doubts": ["Some of these results are doubtful; see the notes after them."], "notes_on_the_results": {"doubts": ["MoO2F2* moves an atom of the slab or the layer by 0.8 Å, so it doesn't simply lie on the face as that was cut.", "In rev-vdW-DF2 1 of 5 starts of MoO2F2* didn't stay as they were. The lowest of those became MoO2F* + F*, 1.00 eV below the given state, which may be short-lived.", "On PET-MAD 37 of 112 starts of MoO2F2* on the clean face broke up, so it may split as it lands. Its state is only the lowest that stayed whole.", "Another path has a saddle in rev-vdW-DF2, at +0.96 eV from this top."]}, "run_times": ["a search for a fragment's layers with the learned potential PET-MAD (89 atoms): 1,412 s on 16 vCPUs (AMD EPYC).", "anneals by molecular dynamics, and relaxations with a learned potential, and not DFT (76 atoms): 113 s on one shared H100.", "relaxations with a learned potential, and not DFT (76 atoms): 1 s on one shared H100.", "rev-vdW-DF2 relaxation of a slab in our DFT code, 5 runs (76 atoms): 47 to 95 s each on 16 vCPUs (AMD EPYC).", "rev-vdW-DF2 single point on a slab in our DFT code, with a search for lower electronic states, 4 runs (76 to 81 atoms): 22 to 414 s each on 16 vCPUs (AMD EPYC).", "a search for a fragment's poses with the learned potential PET-MAD (81 atoms): 1,366 s on 16 vCPUs (Intel Xeon).", "a search for a step's saddles with the learned potential PET-MAD (81 atoms): 960 s on 16 vCPUs (AMD EPYC).", "rev-vdW-DF2 search for a saddle and its ends in our DFT code, with the learned potential PET-MAD choosing the steps (81 atoms): 4,359 s on 16 vCPUs (Intel Xeon).", "r²SCAN+rVV10 single point on a slab in our DFT code, with a search for lower electronic states, 2 runs (76 to 81 atoms): 166 to 356 s each on 16 vCPUs (AMD EPYC).", "optB88-vdW single point on a slab in our DFT code, with a search for lower electronic states, 2 runs (76 to 81 atoms): 41 to 166 s each on 16 vCPUs (AMD EPYC, Intel Xeon).", "RPBE single point on a slab in our DFT code, with a search for lower electronic states, 2 runs (76 to 81 atoms): 73 to 85 s each on 16 vCPUs (Intel Xeon).", "rev-vdW-DF2 force constants of an adsorbate by finite differences in our DFT code (81 atoms): 593 s on 16 vCPUs (Intel Xeon)."]}